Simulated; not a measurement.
{"formula": "Sc2Ru2C3", "space_group": "C2/m", "property": "optical response and colour of a metal", "method": {"name": "r²SCAN", "program": "dft", "known_error": "In our tests on 21 metals, its reflectance near 633 nm missed the measured one by 4 percentage points in the median, but by 19 to 28 in copper, TiN and AuAl₂, and in an earlier test by 38 in VN."}, "notes": ["The spectrum is that of independent particles, without local fields or spin–orbit coupling. The free electrons' damping isn't calculated, but taken as 0.1 eV. The transitions between bands are smeared by 0.1 eV, and their lifetimes, which would smooth peaks and dips, are left out.", "A reflectance is a flat surface's at normal incidence, and the colour is that of its mirror reflection in daylight. They and ε are means over polarisations. The film is free-standing and has that mean ε, and the sunlight is AM1.5G. The sphere is far smaller than the wavelength, and a value for a range is a mean over photon energy.", "The lowest plasmon is taken as the first energy at which ε₁ rises through zero with an ε₂ under 2, or under 5 if that zero is sharp. The strongest peak of energy loss can lie far higher. Over 8 eV ε₁ often grazes zero, so the plasmon can be many eV wide, and another zero could have counted. Its energy hasn't been tested against measurement."], "structure": {"cell": {"a": 10.718, "b": 3.243, "c": 5.404, "beta": 110.71}, "sites": [["Sc", "4i", 0.3862, 0, 0.1593], ["Ru", "4i", 0.1561, 0, 0.3265], ["C", "2a", 0, 0, 0], ["C", "4i", 0.2441, 0, 0.7349]], "relaxed_in": "r²SCAN", "starting_structure": "a calculated one from the Alexandria database"}, "values": {"unscreened_plasma_energy_of_free_electrons_eV": 3.72, "least_unscreened_plasma_energy_over_polarisations_eV": 2.82, "polarisation_of_plasmon_and_onset": "in the direction in which the crystal conducts best", "lowest_plasmon_eV": 17.45, "interband_onset_eV": null, "reflectance_percent": {"450 nm": 46, "550 nm": 49, "633 nm": 49, "650 nm": 49}, "permittivity_at_633_nm": {"ε1": 0.85, "ε2": 17}, "interband_ε2": {"0.5 eV": 64, "0.75 eV": 41, "1 eV": 33, "1.25 eV": 24, "1.5 eV": 19, "2 eV": 17, "3 eV": 11, "5 eV": 9.5}, "colour_CIELAB": {"L*": 75, "a*": -1, "b*": 3, "C*": 3}, "sunlight_absorbed_by_an_opaque_piece_percent": 46, "daylight_through_a_10_nm_film_percent": 28, "width_of_hyperbolic_range_eV": 0.0, "absorption_of_a_small_sphere_in_water_um2_per_um3": {"400 to 700 nm": 16, "700 to 1350 nm": 6.9}, "mean_interband_ε2_from_800_to_2500_nm": 34}, "ground_state": {"method": "r²SCAN", "program": "dft", "energy_above_hull_meV_per_atom": 57, "magnetic_order": "none"}, "notes_on_the_results": {"notes": ["The free electrons' plasma energy is 3.72 eV (4.1 at 44° from a, 4.1 along b and 2.8 at 23° from c). The plasmon is given for light polarised in the direction in which the crystal conducts best. That polarisation's ε₁ first rises through zero at 3.09 eV, but with an ε₂ of 13 that is too damped to count as a plasmon. The lowest zero that is sharp, or has little loss, is the plasmon at 17.45 eV.", "For light polarised in the direction in which the crystal conducts best, the ε₂ of the transitions between bands is already over 1 at 0.3 eV, the lowest energy that is looked at, so no onset is given. A clear window, in which it stays under 1 just above the plasmon, is looked for only where the plasmon lies under 5 eV.", "At 633 nm, by axis, ε is −3.2 + 21i at 54° from a, 0.18 + 20i along b and 5.6 + 9.8i at 33° from c. Depending on the polarisation, the reflectance runs from 36 to 58%, a contrast of 22 points.", "The absorption of a small sphere of it in water has no strong, clear peak between 0.5 and 5 eV, but rises to 49 μm² per μm³ by 5 eV. The sphere's plasmon needs ε₁ near −3.5 and a small ε₂.", "From 1.22 eV to 6.91 eV, ε₁ is negative for one polarisation and positive for another. But to count as hyperbolic it has to be larger in size than ε₂ in both, and no such range is 0.05 eV wide. Within that stretch it comes nearest at 5.36 eV, where ε is −3.2 + 8.0i at 42° from a and 3.2 + 8.8i at 21° from c."]}, "run_times": {"this_property": ["r²SCAN single point with independent-particle optics (7 atoms, 784 k-points, 84 bands, k·p interpolation between the k-points): 62 s on 4 vCPUs (AMD EPYC)."]}}